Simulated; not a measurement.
{"formula": "La5Au2Si2", "space_group": "Cmce", "property": "Bader charges", "method": {"name": "r²SCAN, with Bader's analysis of the density", "program": "our DFT code", "known_error": "In our tests on over 100 crystals, our DFT code's and VASP's mean charges of an element differed by 0.01 e in the median, and by about 0.3 e at most, in perchlorates, where our DFT code's match a calculation with all the electrons."}, "notes": ["Sites are numbered by element in the order of the structure's list, and are given only where an element's atoms differ by 0.05 e or more.", "A Bader charge is not an oxidation state: in a salt it's usually smaller, and in an alloy it also counts how the atoms share the space.", "Our own script averages the atoms' charges, and gives any maximum of the density on a bond between two like atoms of a non-metal or metalloid to those atoms.", "Electrons between the atoms, as in an electride, count as an atom's unless the density has a maximum there.", "The values leave out spin–orbit coupling."], "structure": {"cell": {"a": 15.905, "b": 8.036, "c": 8.001}, "sites": [["La", "4a", 0, 0, 0], ["La", "16g", 0.1359, 0.1774, 0.3298], ["Au", "8d", 0.2046, 0, 0], ["Si", "8f", 0, 0.1129, 0.6129]], "relaxed_in": "r²SCAN", "starting_structure": "a calculated one from the Alexandria database"}, "values": {"mean_charges_e": {"La": 1.33, "Au": -1.7, "Si": -1.64}, "charges_of_unlike_sites_e": {"La1": 1.21, "La2": 1.36}, "mean_basin_volumes_Å3": {"La": 24.6, "Au": 36.2, "Si": 30.0}}, "ground_state": {"method": "r²SCAN", "program": "our DFT code", "energy_above_hull_meV_per_atom": 36, "magnetic_order": "none"}, "run_times": {"this_property": ["Our DFT code, r²SCAN single point with Bader charges (18 atoms, 200 k-points): 23 s on 16 vCPUs (AMD EPYC)."]}}